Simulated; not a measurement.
{"formula": "W", "space_group": "Im-3m", "property": "barrier to an atom's migration", "of": {"atom": "W", "mechanism": "vacancy", "path": "the easiest"}, "method": {"name": "r²SCAN in a supercell, on paths from nudged elastic bands in the learned potential PET-MAD", "program": "The DFT code, with UPET 0.3.1 and ASE 3.30 for the paths"}, "notes": ["The barrier is the least energy, above the lowest form of one isolated vacancy, at which the hops that were found join into an endless path. The energy to make the vacancy, its binding to other defects, and zero-point motion are left out.", "The supercell has 54 atoms and repeats every 9.5 Å, with the crystal's lattice held. The vacancy is neutral, since the crystal is a metal.", "The potential's own values and the size corrections come from structures that the learned potential PET-MAD relaxed and DFT didn't. The potential was trained on r²SCAN.", "Each energy has its own size correction, for the strain between the defect and its periodic copies, which the potential finds in a cell of 216 atoms.", "Fixed settings of the search for hops, unless a run says otherwise: BFGS relaxes the defect's forms to 0.015 eV/Å or for 150 steps, whichever comes first. A band starts with 5 to 9 images between its ends, and has springs of 1 eV/Å² and the improved tangent. FIRE moves it to 0.3 eV/Å or for 25 steps, and then, with its top image climbing and looser limits for the others, to 0.04 eV/Å or for 80 steps. A band that passes a resting place is split there. A top image that hasn't settled is then moved on its own, by BFGS. A hop is given up if its ends relax to other places, if over 0.12 eV/Å is left on its top image, or if an atom jumps over 2.2 Å between images. In a larger cell BFGS relaxes each form and saddle to 0.01 eV/Å or for 110 steps, with a saddle kept from moving along its band. Any band still running 120 minutes into the search is stopped, and so is any relaxation at 180 minutes.", "Fixed settings of DFT's correction of a hop: it takes up to 10 quasi-Newton steps, which start from the potential's force constants and move no atom over 0.2 Å. They end once the next is predicted to change the energy by under 0.02 eV, or 0.06 after the last that is allowed, and that change is added. A saddle whose first forces reach 0.15 eV/Å (rms) is also tested by a step off it.", "The values leave out spin–orbit coupling."], "caution": "Some of these results are doubtful; see the notes after them.", "values": {"barrier_eV": 1.93, "path_crosses_the_crystal": "in all three directions", "hops_calculated_in_DFT": [{"between": "two W sites", "length_Å": 2.74, "direction": "along ⟨111⟩", "saddle_above_the_lowest_form_eV": 1.93}], "neighbours_of_the_moving_atom": {"at_the_limiting_saddle": "6 W at 2.67 to 2.72 Å", "nearest_other_atom_there": "W at 3.23 Å", "nearest_W_there_had_they_not_moved": "2.59 to 2.70 Å", "nearest_W_when_it_is_on_its_lattice_site": "14 at 2.74 to 3.17 Å"}, "size_correction_in_the_barrier_eV": 0.01, "by_the_learned_potential_alone": {"barrier_eV": 1.63, "energies_along_the_limiting_hop_without_size_correction_eV": [0.0, 0.71, 1.52, 1.62, 1.53, 0.73, 0.0], "limiting_hop_bows_by_Å": 0.0}}, "structure": {"cell": {"a": 3.169}, "sites": [["W", "2a", 0, 0, 0]], "relaxed_in": "r²SCAN", "starting_structure": "a measured one from the Crystallography Open Database"}, "ground_state": {"method": "r²SCAN", "program": "dft", "energy_above_hull_meV_per_atom": 0, "magnetic_order": "none"}, "notes_on_the_results": {"notes": ["For the vacancy, DFT's energy is that of a structure which the potential relaxed and DFT didn't, since DFT's forces on it were already small.", "On the potential's vacancy and saddle, r²SCAN found forces of 0.12 eV/Å (rms). Relaxing the saddle in r²SCAN moved atoms by up to 0.30 Å. That took 3 steps for the saddle.", "In the supercell the potential has 1.62 eV for the saddle that limits its own easiest path, and on the same structures, with no atom moved, a second potential, PET-OMat, has 1.71 eV.", "The search follows a limited number of forms and hops, and can miss a lower path. Of 2 candidate hops, 1 was followed to a saddle."]}, "run_times": {"this_property": ["The learned potential PET-MAD, relaxations and nudged elastic bands for a vacancy's hops (53 atoms, at least 1 path, minima and saddles relaxed again with 215 atoms): 46 s on 16 vCPUs (Intel Xeon).", "The learned potential PET-MAD, finite-difference Hessian to precondition DFT's steps, 2 runs (53 atoms): 51 to 55 s each on 4 vCPUs (AMD EPYC).", "r²SCAN single point, 5 runs (53 atoms, 54 k-points): 18 s to 1.9 min each on 16 vCPUs (AMD EPYC), summing to 5.2 min.", "Together these used 1.7 vCPU-hours."]}}